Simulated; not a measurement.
{"formula": "PdAu", "space_group": "P4/mmm", "property": "orbital make-up of the electronic states", "method": {"name": "r²SCAN, with Löwdin's projections of the states", "program": "our DFT code", "known_error": "In our tests on 61 crystals, our DFT code and VASP agreed within 0.05 eV on a centre and 1 point on a share nine times in ten, but another choice of orbitals often changes a share by 10 to 60% of itself, and typically moves a centre by 0.1 eV, or by 0.3 for an early metal's d and 0.7 for a metal's p."}, "notes": ["Our DFT code projects the states on free atoms' orbitals, made orthogonal by Löwdin's method, and our own script averages over energy, so counts and shares are approximate.", "A shell's centre is the mean energy of the middle 80% of its filled states, over all its element's atoms, and its marks are the means around their 10% and 90% points. Its count includes its share of the bonds, so a formally empty shell has one too.", "Energies are from the Fermi level, and states are counted down to −12 eV. A shell may have gaps between its marks, so its centre is a mean and needn't be a level. Weight in a distant band can pull a mark far out, and the centre too.", "Densities of states are of both spins, and are converged to about 5%, except beside narrow peaks and in dips. Those at the Fermi level are averaged over about 0.1 eV, so beside a steep edge they take in its tail.", "The rest of the states lies in shells that aren't named, such as most elements' outer s, or in no orbital, as between the atoms. Most metals' empty p shells aren't projected on, so their neighbours' counts and shares take in part of that weight.", "These states are calculated without spin–orbit coupling, which would split Au 5d."], "caution": "The crystal's structure or ground state is in some doubt; see the notes after the results.", "values": {"filled_shells": {"Pd 4d": {"electrons_per_atom": 9.4, "centre_eV": -2.02, "lower_mark_eV": -4.7, "upper_mark_eV": -0.5}, "Au 5d": {"electrons_per_atom": 9.7, "centre_eV": -3.98, "lower_mark_eV": -5.6, "upper_mark_eV": -1.4}}, "states_at_the_fermi_level_per_eV_per_atom": 0.48, "mean_states_per_eV_per_atom_in_ranges_from_the_fermi_level": {"−1.5 to 0 eV": 1.8, "−0.3 to 0 eV": 0.93, "0 to 0.3 eV": 0.41, "0 to 1.5 eV": 0.29}, "shares_at_the_fermi_level_percent": {"Pd 4d": 66, "Au 5d": 13, "the rest": 21}, "states_at_the_fermi_level_per_eV_per_atom_of_its_element": {"Pd 4d": 0.63, "Au 5d": 0.13}}, "structure": {"cell": {"a": 2.842, "c": 4.002}, "sites": [["Pd", "1a", 0, 0, 0], ["Au", "1d", 0.5, 0.5, 0.5]], "relaxed_in": "r²SCAN", "starting_structure": "a calculated one from the Alexandria database"}, "ground_state": {"method": "r²SCAN", "program": "our DFT code", "energy_above_hull_meV_per_atom": 16, "magnetic_order": "none"}, "notes_on_the_results": {"notes": ["Within 1.5 eV of the Fermi level the density of states, per eV and atom and averaged over about 0.1 eV, is highest (2.24) at −1.00 eV. It stays above half of that from −1.68 to −0.18 eV, which reaches beyond those 1.5 eV. Within 1.5 eV of the Fermi level it is lowest (0.22) at the upper end of that range.", "The remaining notes are on the crystal's structure and ground state.", "The crystal lies 16 meV per atom above another structure of this formula, one from our own calculations in space group I4_1/amd."]}, "run_times": {"this_property": ["Our DFT code, r²SCAN single point with density of states (2 atoms, 1,296 k-points, 8,464-point k-mesh for the density of states): 18 s on 4 vCPUs (Intel Xeon)."]}}